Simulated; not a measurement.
{"formula": "Rb3EuF6", "space_group": "R-3m", "property": "effective masses", "method": {"name": "r²SCAN without spin–orbit coupling or phonons, as the bare bands' conductivity masses, averaged over each edge's carriers at 300 K", "program": "The DFT code and BoltzTraP2 26.3.1"}, "notes": ["A carrier's mass is the harmonic mean over directions.", "The distance to the next band is the least at one k-point, among the states within 0.1 eV of the edge.", "A density-of-states mass is that of one band with both spins which would hold as many carriers.", "Spin–orbit coupling on its heavy atoms can change the masses markedly.", "The moments are held in their order, which a real crystal may have lost at 300 K. Another order, even of nearly the same energy, can halve or double a heavy mass.", "Values are capped at 50 mₑ. A heavier mass is only rough, and the interpolation's noise can make it far too light.", "Coordinates of k are in the reciprocal axes of the conventional cell.", "The remaining notes are on the crystal's structure and ground state.", "r²SCAN puts Eu's filled 4f levels too high, which narrows the gap of a compound of divalent Eu or closes it, and its volume can be 5% too small. It also binds trivalent Eu too weakly, by about 0.6 eV for each Eu atom beyond its usual error, in our test against measurement.", "Beside the open 4f shell of trivalent Ce, Eu or Yb, the gap in r²SCAN usually opens at the 4f levels, and was 4 to 8 times too narrow in our tests on five oxides.", "r²SCAN can choose the wrong magnetic order, or give one to a crystal that really has none."], "caution": "Some of these results are doubtful; see the notes after them.", "values": {"electron_mass_mₑ": "over 50", "electron_masses_by_direction_mₑ": {"in the ab plane": "over 50", "along c": "over 50"}, "electron_density_of_states_mass_mₑ": 18, "effective_density_of_conduction_states_at_300_K_per_cm3": 1.9e+21, "conduction_bottom_at": "zone-boundary point k = (0, 0, 1.5)", "distance_to_the_next_conduction_band_of_its_spin_eV": 3.48, "distance_to_the_conduction_bottom_of_the_other_spin_eV": 3.55, "hole_mass_mₑ": "over 50", "hole_masses_by_direction_mₑ": {"in the ab plane": "over 50", "along c": "over 50"}, "hole_density_of_states_mass_mₑ": 32, "effective_density_of_valence_states_at_300_K_per_cm3": 4.5e+21, "valence_top_at": "Γ", "distance_to_the_next_valence_band_of_its_spin_eV": 0.0, "distance_to_the_valence_top_of_the_other_spin_eV": 2.04}, "structure": {"cell": {"a": 6.567, "c": 18.866}, "sites": [["Rb", "3a", 0, 0, 0], ["Rb", "6c", 0, 0, 0.2136], ["Eu", "3b", 0, 0, 0.5], ["F", "18h", 0.1655, 0.8345, 0.5626]], "relaxed_in": "r²SCAN", "starting_structure": "a calculated one from the Materials Project"}, "ground_state": {"method": "r²SCAN", "program": "dft", "energy_above_hull_meV_per_atom": 62, "magnetic_order": "ferromagnetic", "kind_of_order_is_decided_in_this_method": false}, "notes_on_the_results": {"notes": ["Electrons, whose edge lies at the zone-boundary point k = (0, 0, 1.5): 220 mₑ in the ab plane and 170 along c, with a harmonic mean of 200. Their density-of-states mass, that of one band with both spins which would hold as many carriers as all their valleys do, is 17.9 mₑ. At the edge's own wavevector, the next band of its spin lies 4.50 eV higher. Among the states within 0.1 eV of the edge, that vertical distance falls to about 3.48 eV. The other spin's edge lies about 3.55 eV higher.", "Holes, whose edge lies at Γ: 170 mₑ in the ab plane and 190 along c, with a harmonic mean of 170. Their density-of-states mass, that of one band with both spins which would hold as many carriers as all their valleys do, is 31.6 mₑ. Two bands of one spin meet at the edge, to within 5 meV. The other spin's edge lies about 2.04 eV lower.", "The gap of these bands, 0.99 eV, is well under HSE06's, 5.29, so their edges may be other states than the real ones, or have other shapes.", "The remaining notes are on the crystal's structure and ground state.", "The crystal's relaxation moved far from the starting structure.", "The crystal's relaxation began in space group Fm-3m with 10 atoms in the primitive cell, and didn't keep that symmetry.", "Another structure of this formula, one from Alexandria in space group C2/m, lies 29 meV per atom below the crystal.", "Its Eu has a moment of about 6 μB, which marks it as trivalent, or nearly so. The real trivalent ion has no moment in its ground state, since its orbital moment, which is left out here, cancels its spin. r²SCAN also puts its one empty majority-spin 4f level at or just above the Fermi level, which closes any real gap or makes it far too narrow.", "The magnetic order is undecided, since the lowest states are too close to rank with confidence."], "on_the_method": {"known_error": "We have no test on magnets or on bands as narrow as its electrons' and holes', whose masses depend strongly on the functional, and whose real carriers often hop as small polarons."}}, "run_times": {"this_property": ["r²SCAN single point with band energies, 4 runs (10 atoms, 200 k-points, spin-polarised): from 11 s (bands at 40 k-points) to 39 s (bands at 320 k-points) on 16 vCPUs (Intel Xeon), summing to 90 s.", "BoltzTraP2, band interpolation and Boltzmann transport (10 atoms, 4 bands, 32 irreducible k-points): 4 s on 4 vCPUs (Intel Xeon).", "Together these used 24 vCPU-minutes."]}}